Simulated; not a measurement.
{"formula": "NaNpSnBr6", "space_group": "P-31c", "property": "Mössbauer parameters", "of": {"nucleus": "237Np"}, "method": {"name": "r²SCAN", "program": "dft", "known_error": "In our tests its isomer shifts missed 6 measured ones by 6 mm/s on average, of a range of 92."}, "notes": ["The parameters are for atoms at rest. They are calculated with harder PAW data than usual. Velocities are for the γ ray of 59.54 keV. They are calculated without the U, on the structure and in the magnetic order that r²SCAN+U gave. The coupling is eQVzz, for the ground level's tabulated quadrupole moment Q of +3886 mb (Stone, IAEA, INDC(NDS)-0833, 2021).", "The isomer shift is against NpAl₂, from the density at the nucleus by a straight line that is fitted to the measured shifts of 6 sites. So few sites, of which only one is in a metal, make the known error itself unsure. The one of Np(VI) was missed by 16 mm/s when it was left out of the fit. We haven't compared this nucleus's calculated couplings with measured ones.", "Spin–orbit coupling is left out, which can move the gradients at and beside Np and Sn. In our tests it moved some heavy elements' by next to nothing, and Bi's in Bi₂Se₃ by over half.", "The gradients are those of the magnetic state, whose order, uneven filling of the orbitals or slight distortion can give a site a gradient or an asymmetry that the structure's symmetry forbids.", "The remaining notes are on the crystal's structure and ground state.", "The ground state's moments on neptunium are the spins alone, without the orbital moments that spin–orbit coupling brings. The real moments on neptunium, and their order, may be quite different, or they may vanish.", "With spin–orbit coupling a gap in r²SCAN+U is usually too narrow, so it needn't be nearer the real one than the gap without.", "r²SCAN+U can choose the wrong magnetic order, or give one to a crystal that really has none."], "caution": "The crystal's structure or ground state is in some doubt; see the notes after the results.", "structure": {"cell": {"a": 7.344, "c": 13.192}, "sites": [["Na", "2c", "1/3", "2/3", 0.25], ["Np", "2d", "2/3", "1/3", 0.25], ["Sn", "2b", 0, 0, 0], ["Br", "12i", 0.0052, 0.3448, 0.6239]], "relaxed_in": "r²SCAN+U (U = 1 eV on Np)", "starting_structure": "a calculated one from the Alexandria database"}, "values": {"sites": {"Np": {"isomer_shift_mm_per_s": 29, "quadrupole_coupling_mm_per_s": null}}}, "ground_state": {"method": "r²SCAN+U", "program": "dft", "energy_above_hull_meV_per_atom": 42, "magnetic_order": "ferromagnetic", "kind_of_order_is_decided_in_this_method": false}, "notes_on_the_results": {"notes": ["At Np the calculation gives a quadrupole coupling eQVzz of −6.35 mm/s, from Vzz = −3.25 along c and η = 0, with Vzz in 10²¹ V/m².", "No quadrupole coupling is given as a value, since the f shell may be partly filled, and this calculation can't be relied on for which of its orbitals are filled.", "No hyperfine field is given, since at Np it usually comes mostly from the 5f electrons' orbital moment, which needs spin–orbit coupling.", "The remaining notes are on the crystal's structure and ground state.", "The magnetic order is undecided, since the lowest states are too close to rank with confidence. The spins lie 7.3 Å or more apart and hardly couple, so they would be paramagnetic at all but the lowest temperatures.", "The gap depends on the order: in r²SCAN+U and on the same k-points, another state, with opposed spins and no net moment, has a gap that is 0.11 eV wider.", "The electrons with a U may settle in several states, and this is the lowest that a search found in this cell."]}, "run_times": {"this_property": ["r²SCAN single point (18 atoms, 18 k-points, spin-polarised): 91 s on 4 vCPUs (Intel Xeon).", "r²SCAN single point (18 atoms, 75 k-points, spin-polarised): 34 s on 16 vCPUs (Intel Xeon).", "r²SCAN single point with electric field gradients (18 atoms, 75 k-points, spin-polarised, 800 eV cutoff): 2.5 min on 16 vCPUs (Intel Xeon).", "Together these used 54 vCPU-minutes."]}}